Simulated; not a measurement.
{"formula": "Mg2Cu4Au3", "space_group": "C2/m", "property": "Bader charges", "method": {"name": "r²SCAN, with Bader's analysis of the density", "program": "our DFT code", "known_error": "In our tests on over 100 crystals, our DFT code's and VASP's mean charges of an element differed by 0.01 e in the median, and by about 0.3 e at most, in perchlorates, where our DFT code's match a calculation with all the electrons."}, "notes": ["Sites are numbered by element in the order of the structure's list, and are given only where an element's atoms differ by 0.05 e or more.", "A Bader charge is not an oxidation state: in a salt it's usually smaller, and in an alloy it also counts how the atoms share the space.", "Our own script averages the atoms' charges, and gives any maximum of the density on a bond between two like atoms of a non-metal or metalloid to those atoms.", "Electrons between the atoms, as in an electride, count as an atom's unless the density has a maximum there.", "The values leave out spin–orbit coupling."], "values": {"mean_charges_e": {"Mg": 1.62, "Cu": -0.09, "Au": -0.95}, "charges_of_unlike_sites_e": {"Cu1": 0.0, "Cu2": -0.19, "Au1": -1.19, "Au2": -0.84}, "mean_basin_volumes_Å3": {"Mg": 5.3, "Cu": 14.1, "Au": 21.9}}, "structure": {"cell": {"a": 8.739, "b": 3.908, "c": 8.205, "beta": 108.74}, "sites": [["Mg", "4i", 0.3368, 0, 0.7784], ["Cu", "4i", 0.0055, 0, 0.6691], ["Cu", "4i", 0.3306, 0, 0.1044], ["Au", "2a", 0, 0, 0], ["Au", "4i", 0.333, 0, 0.432]], "relaxed_in": "r²SCAN", "starting_structure": "a calculated one from the Alexandria database"}, "ground_state": {"method": "r²SCAN", "program": "our DFT code", "energy_above_hull_meV_per_atom": 78, "magnetic_order": "none"}, "run_times": {"this_property": ["Our DFT code, r²SCAN single point with Bader charges (9 atoms, 675 k-points): 19 s on 16 vCPUs (AMD EPYC)."]}}